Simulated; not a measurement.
{"formula": "Y3ZnSn3", "space_group": "C2/m", "property": "Bader charges", "method": {"name": "r²SCAN, with Bader's analysis of the density", "program": "our DFT code", "known_error": "In our tests on over 100 crystals, our DFT code's and VASP's mean charges of an element differed by 0.01 e in the median, and by about 0.3 e at most, in perchlorates, where our DFT code's match a calculation with all the electrons."}, "notes": ["Sites are numbered by element in the order of the structure's list, and are given only where an element's atoms differ by 0.05 e or more.", "A Bader charge is not an oxidation state: in a salt it's usually smaller, and in an alloy it also counts how the atoms share the space.", "Our own script averages the atoms' charges, and gives any maximum of the density on a bond between two like atoms of a non-metal or metalloid to those atoms.", "Electrons between the atoms, as in an electride, count as an atom's unless the density has a maximum there.", "The values leave out spin–orbit coupling."], "caution": "The crystal's structure or ground state is in some doubt; see the notes after the results.", "values": {"mean_charges_e": {"Y": 1.53, "Zn": -0.5, "Sn": -1.36}, "charges_of_unlike_sites_e": {"Sn1": -1.0, "Sn2": -1.55, "Sn3": -1.54}, "mean_basin_volumes_Å3": {"Y": 18.1, "Zn": 20.3, "Sn": 34.4}}, "structure": {"cell": {"a": 11.375, "b": 4.427, "c": 14.907, "beta": 108.55}, "sites": [["Y", "4i", 0.0165, 0, 0.3805], ["Y", "4i", 0.1013, 0, 0.9219], ["Y", "4i", 0.2343, 0, 0.2309], ["Zn", "4i", 0.2783, 0, 0.6198], ["Sn", "4i", 0.3522, 0, 0.4545], ["Sn", "4i", 0.3734, 0, 0.9235], ["Sn", "4i", 0.49, 0, 0.77]], "relaxed_in": "r²SCAN", "starting_structure": "a calculated one from the Alexandria database"}, "ground_state": {"method": "r²SCAN", "program": "our DFT code", "energy_above_hull_meV_per_atom": 44, "magnetic_order": "ferromagnetic", "kind_of_order_is_decided_in_this_method": false}, "notes_on_the_results": {"notes": ["The remaining notes are on the crystal's structure and ground state.", "The magnetic order is undecided, since the lowest states are too close to rank with confidence. DFT often gives a metal weak moments that the real one lacks, so this one's may not be real."]}, "run_times": {"this_property": ["Our DFT code, r²SCAN single point with Bader charges (14 atoms, 288 k-points, spin-polarised): 81 s on 16 vCPUs (AMD EPYC)."]}}